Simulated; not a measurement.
{"formula": "CaAuGaAl", "space_group": "Cmc2_1", "property": "optical response and colour of a metal", "method": {"name": "r²SCAN", "program": "dft", "known_error": "In our tests on 21 metals, its reflectance near 633 nm missed the measured one by 4 percentage points in the median, but by 19 to 28 in copper, TiN and AuAl₂, and in an earlier test by 38 in VN."}, "notes": ["The spectrum is that of independent particles, without local fields or spin–orbit coupling. The free electrons' damping isn't calculated, but taken as 0.1 eV. The transitions between bands are smeared by 0.1 eV, and their lifetimes, which would smooth peaks and dips, are left out.", "A reflectance is a flat surface's at normal incidence, and the colour is that of its mirror reflection in daylight. They and ε are means over polarisations. The film is free-standing and has that mean ε, and the sunlight is AM1.5G. The sphere is far smaller than the wavelength, and a value for a range is a mean over photon energy.", "r²SCAN puts the filled d bands of Au too high, so any transitions from them begin too low, in a true metal by some tenths of an eV.", "The lowest plasmon is taken as the first energy at which ε₁ rises through zero with an ε₂ under 2, or under 5 if that zero is sharp. The strongest peak of energy loss can lie far higher. Over 8 eV ε₁ often grazes zero, so the plasmon can be many eV wide, and another zero could have counted. Its energy hasn't been tested against measurement."], "structure": {"cell": {"a": 4.43, "b": 10.329, "c": 6.881}, "sites": [["Ca", "4a", 0, 0.0799, 0], ["Au", "4a", 0, 0.2083, 0.4986], ["Ga", "4a", 0, 0.3747, 0.1975], ["Al", "4a", 0, 0.3628, 0.8104]], "relaxed_in": "r²SCAN", "starting_structure": "a calculated one from the Open Quantum Materials Database"}, "values": {"unscreened_plasma_energy_of_free_electrons_eV": 4.6, "least_unscreened_plasma_energy_over_polarisations_eV": 4.17, "polarisation_of_plasmon_and_onset": "along a", "lowest_plasmon_eV": 13.19, "interband_onset_eV": null, "reflectance_percent": {"450 nm": 58, "550 nm": 54, "633 nm": 56, "650 nm": 55}, "permittivity_at_633_nm": {"ε1": -1.4, "ε2": 24}, "interband_ε2": {"0.5 eV": 33, "0.75 eV": 31, "1 eV": 22, "1.25 eV": 20, "1.5 eV": 22, "2 eV": 23, "3 eV": 16, "5 eV": 5.0}, "plasmonic_quality_−ε1/ε2_at_633_nm": 0.06, "colour_CIELAB": {"L*": 79, "a*": 2, "b*": -2, "C*": 3}, "sunlight_absorbed_by_an_opaque_piece_percent": 42, "daylight_through_a_10_nm_film_percent": 22, "width_of_hyperbolic_range_eV": 0.0, "absorption_of_a_small_sphere_in_water_um2_per_um3": {"400 to 700 nm": 13, "700 to 1350 nm": 6.3}, "mean_interband_ε2_from_800_to_2500_nm": 25}, "ground_state": {"method": "r²SCAN", "program": "dft", "energy_above_hull_meV_per_atom": 52, "magnetic_order": "none"}, "notes_on_the_results": {"notes": ["The free electrons' plasma energy is 4.60 eV (5.4 along a, 4.2 along b and 4.2 along c). The plasmon is given for light polarised along a, where the crystal conducts best. That polarisation's ε₁ first rises through zero at 1.54 eV, but with an ε₂ of 9.8 that is too damped to count as a plasmon. The lowest zero that is sharp, or has little loss, is the plasmon at 13.19 eV.", "Up to 8 eV, the mean ε₂ of the transitions between bands has a local peak of 25 at 1.8 eV. For light polarised along a, the ε₂ of the transitions between bands is already over 1 at 0.3 eV, the lowest energy that is looked at, so no onset is given. A clear window, in which it stays under 1 just above the plasmon, is looked for only where the plasmon lies under 5 eV.", "At 633 nm, by axis, ε is 6.4 + 13i along a, −3.0 + 34i along b and −7.6 + 26i along c. Depending on the polarisation, it reflects 42% along a, 63% along b and 64% along c, a contrast of 22 points.", "The absorption of a small sphere of it in water has no strong, clear peak between 0.5 and 5 eV, but rises to 106 μm² per μm³ by 5 eV. The sphere's plasmon needs ε₁ near −3.5 and a small ε₂.", "From 1.73 eV to 2.84 eV, ε₁ is negative for one polarisation and positive for another, and that is the widest of several such stretches. But to count as hyperbolic it has to be larger in size than ε₂ in both, and no such range is 0.05 eV wide. Within that stretch it comes nearest at 2.08 eV, where ε is 6.9 + 13i along a, −6.3 + 28i along b and −7.7 + 21i along c."]}, "run_times": {"this_property": ["r²SCAN single point with independent-particle optics (8 atoms, 480 k-points, 240-point k-mesh for the optics, 102 bands, k·p interpolation between the k-points): 3.3 min on 4 vCPUs (Intel Xeon)."]}}